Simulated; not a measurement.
{"formula": "KY(BH4)4", "space_group": "Cmcm", "property": "band gap under pressure", "method": {"name": "r²SCAN, from cells of slightly less and more volume with the shape and atoms relaxed, at 0 K", "program": "dft", "known_error": "In our tests of r²SCAN on nine mostly stiff crystals without moments, the gap's dE/d ln V was on average 1.0 eV from the measured one and its dE/dP 7 meV per GPa, though a soft crystal's error per GPa can be many times that."}, "notes": ["The remaining notes are on the crystal's structure and ground state.", "The gap in r²SCAN is typically 20 to 30% too narrow, by our tests."], "caution": "Some of these results are doubtful; see the notes after them.", "structure": {"cell": {"a": 8.332, "b": 12.536, "c": 9.647}, "sites": [["K", "4a", 0, 0, 0], ["Y", "4c", 0, 0.3638, 0.25], ["B", "8f", 0, 0.2552, 0.0373], ["B", "8g", 0.2403, 0.4817, 0.25], ["H", "8f", 0, 0.2055, 0.5686], ["H", "8f", 0, 0.3516, 0.013], ["H", "8g", 0.1456, 0.04, 0.25], ["H", "8g", 0.2206, 0.8868, 0.25], ["H", "16h", 0.1192, 0.2367, 0.11], ["H", "16h", 0.1561, 0.4971, 0.1473]], "relaxed_in": "r²SCAN", "starting_structure": "a calculated one from the Materials Project"}, "values": {"gap_slope_with_pressure_meV_per_GPa": -274, "gap_slope_with_log_volume_eV": 1.58, "least_direct_gap_slope_with_log_volume_eV": 1.63, "hydrostatic_bulk_modulus_GPa": 5.8}, "ground_state": {"method": "r²SCAN", "program": "dft", "energy_above_hull_meV_per_atom": 6, "band_gap_eV": 6.52, "magnetic_order": "none"}, "notes_on_the_results": {"notes": ["With 2% less and more volume (steps of 0.02 in ln V), and the shape and atoms relaxed, the pressure changes by +0.12 and −0.11 GPa, which is a bulk modulus of 5.8 GPa. Each 1% of volume changes a by 0.19%, b by 0.41% and c by 0.39%.", "The r²SCAN gap changes by −31 meV when squeezed and by +32 meV when stretched, so dE/d ln V is 1.58 eV and dE/dP is −273.6 meV per GPa.", "The least direct gap changes by −32 meV when squeezed and by +34 meV when stretched, so its dE/d ln V is 1.63 eV and its dE/dP is −282.5 meV per GPa.", "Its elastic constants didn't settle whether the structure is mechanically stable, and these results are for it with its symmetry kept."]}, "run_times": {"this_property": ["r²SCAN relaxation in a fixed cell, 8 runs (44 atoms, 96 k-points): from 13 s (1 step) to 23 s (5 steps) on 16 vCPUs (AMD EPYC), summing to 2.3 min.", "r²SCAN single point with band energies, 3 runs (44 atoms, 3×3×3 k-mesh): from 11 s (bands at 28 k-points) to 11 s (bands at 46 k-points) on 16 vCPUs (AMD EPYC), summing to 33 s.", "Together these used 46 vCPU-minutes."]}}